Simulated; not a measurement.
{"series": "Binding of Br⁻, to give Fe(III) with n × bromide, at a net charge of +3 − n", "what_changes": "the number of ligands, n", "about": "These values are gathered from the members' own records, and the series may have further members that aren't given here. A pair of members is compared in the methods that have both. The methods disagree on it if two put it in opposite orders, each by more than any stated margin, and it's otherwise too close to tell if one is within that margin. Signs are counted likewise. A percentage is null where the mean size is within the margin. Agreement between methods doesn't show that they're right.", "quantities": [{"quantity": "log₁₀ K of binding, with 12 outer waters", "methods_and_checks": ["Single points in def2-TZVPD and SMD water, with any CCSD(T) in a local approximation (DLPNO) and near its basis limit, on B3LYP-D4's structures and vibrations of the lowest forms that a learned potential proposed, at 25 °C. Any CCSD(T) has ωB97M-V's outer waters. All methods share their arrangements, which scatter by about 6 kJ/mol a solute, so small differences between members may be chance. Against 553 binding constants that were measured, or follow from measured constants, ωB97M-V's values with 12 outer waters were 2.5 powers of ten off on average (50% of their mean size), with a mean error of +1.8. The other methods' average misses were: PBE0-D3(BJ) 3.3, r²SCAN-D4 2.9, CCSD(T) 2.5 (on 131). Between like-charged cases that differ only in the ion or the ligand, the 2741 changes were off by 67% of their measured mean size, and 92% of the 1754 of a power of ten or more had the right sign. Within one oxidation state, the 2708 changes were off by 67% of their measured mean size, and 92% of the 1736 of a power of ten or more had the right sign. The check of ωB97M-V, whose marks were 2 powers of ten, 50% and 85%, was missed."], "members": [{"member": "n = 1", "note": "[Fe(H₂O)₆]³⁺ + Br⁻ ⇌ [FeBr(H₂O)₅]²⁺ + H₂O.", "ωB97M-V": 0.0, "PBE0-D3(BJ)": 0.7, "r²SCAN-D4": 1.1}, {"member": "n = 2", "note": "[FeBr(H₂O)₅]²⁺ + Br⁻ ⇌ [FeBr₂(H₂O)₄]⁺ + H₂O.", "ωB97M-V": -1.7, "PBE0-D3(BJ)": -1.1, "r²SCAN-D4": -1.6}], "agreement": {"margin": 0.5, "all methods": {"on_each_member's_sign": {"agree": 1, "disagree": 0, "too_close_to_tell": 1}, "on_each_pair's_order": {"agree": 1, "disagree": 0}}, "PBE0-D3(BJ) against ωB97M-V": {"on_each_member's_sign": {"agree": 1, "disagree": 0, "too_close_to_tell": 1}, "on_each_pair's_order": {"agree": 1, "disagree": 0}, "mean_difference": 0.65, "mean_absolute_difference_as_percent_of_the_mean_size": 76.5, "mean_absolute_difference_in_changes_between_members_as_percent_of_their_mean_size": 5.9}, "r²SCAN-D4 against ωB97M-V": {"on_each_member's_sign": {"agree": 1, "disagree": 0, "too_close_to_tell": 1}, "on_each_pair's_order": {"agree": 1, "disagree": 0}, "mean_difference": 0.6, "mean_absolute_difference_as_percent_of_the_mean_size": 70.6, "mean_absolute_difference_in_changes_between_members_as_percent_of_their_mean_size": 58.8}}}, {"quantity": "log₁₀ K of binding, with no outer waters", "methods_and_checks": ["Single points in def2-TZVPD and SMD water, with any CCSD(T) in a local approximation (DLPNO) and near its basis limit, on B3LYP-D4's structures and vibrations of the lowest forms that a learned potential proposed, at 25 °C. Each species' form was chosen by ωB97M-V, allowing for outer waters, and so needn't be its lowest without them, or in another method. Against 553 binding constants that were measured, or follow from measured constants, ωB97M-V's values with no outer waters were 9.3 powers of ten off on average (185% of their mean size), with a mean error of +9.3. The other methods' average misses were: PBE0-D3(BJ) 10.0, r²SCAN-D4 10.1, LC-ωPBE-D3(BJ) 10.4, CCSD(T) 9.1 (on 188). Between like-charged cases that differ only in the ion or the ligand, the 2741 changes were off by 121% of their measured mean size, and 93% of the 1754 of a power of ten or more had the right sign. Within one oxidation state, the 2708 changes were off by 120% of their measured mean size, and 93% of the 1736 of a power of ten or more had the right sign. The check of ωB97M-V, whose marks were 2 powers of ten, 50% and 85%, was missed."], "members": [{"member": "n = 1", "note": "[Fe(H₂O)₆]³⁺ + Br⁻ ⇌ [FeBr(H₂O)₅]²⁺ + H₂O.", "ωB97M-V": 10.9, "PBE0-D3(BJ)": 12.7, "r²SCAN-D4": 13.8, "LC-ωPBE-D3(BJ)": 12.0}, {"member": "n = 2", "note": "[FeBr(H₂O)₅]²⁺ + Br⁻ ⇌ [FeBr₂(H₂O)₄]⁺ + H₂O.", "ωB97M-V": 9.1, "PBE0-D3(BJ)": 10.4, "r²SCAN-D4": 10.8, "LC-ωPBE-D3(BJ)": 10.2}], "agreement": {"margin": 0.5, "all methods": {"on_each_member's_sign": {"agree": 2, "disagree": 0}, "on_each_pair's_order": {"agree": 1, "disagree": 0}}, "PBE0-D3(BJ) against ωB97M-V": {"on_each_member's_sign": {"agree": 2, "disagree": 0}, "on_each_pair's_order": {"agree": 1, "disagree": 0}, "mean_difference": 1.55, "mean_absolute_difference_as_percent_of_the_mean_size": 15.5, "mean_absolute_difference_in_changes_between_members_as_percent_of_their_mean_size": 27.8}, "r²SCAN-D4 against ωB97M-V": {"on_each_member's_sign": {"agree": 2, "disagree": 0}, "on_each_pair's_order": {"agree": 1, "disagree": 0}, "mean_difference": 2.3, "mean_absolute_difference_as_percent_of_the_mean_size": 23.0, "mean_absolute_difference_in_changes_between_members_as_percent_of_their_mean_size": 66.7}, "LC-ωPBE-D3(BJ) against ωB97M-V": {"on_each_member's_sign": {"agree": 2, "disagree": 0}, "on_each_pair's_order": {"agree": 1, "disagree": 0}, "mean_difference": 1.1, "mean_absolute_difference_as_percent_of_the_mean_size": 11.0, "mean_absolute_difference_in_changes_between_members_as_percent_of_their_mean_size": 0.0}}}, {"quantity": "the product's shortest bond from the centre to that ligand, in Å", "methods_and_checks": ["B3LYP-D4 in C-PCM water, with no outer waters. Each species' form was chosen by ωB97M-V, allowing for outer waters, and so needn't be its lowest without them, or in another method."], "members": [{"member": "n = 1", "note": "In [FeBr(H₂O)₅]²⁺.", "B3LYP-D4": 2.383}, {"member": "n = 2", "note": "In [FeBr₂(H₂O)₄]⁺.", "B3LYP-D4": 2.42}]}]}